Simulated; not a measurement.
{"formula": "Rb2GaPu3O12", "space_group": "C2/m", "property": "electric field gradients and quadrupole couplings", "method": {"name": "r²SCAN+U (U = 1 eV on Pu)", "program": "dft", "known_error": "In our tests on 74 crystals, none a known magnet or with a U, 83 quadrupole couplings lay typically 10% from the measured ones, but small ones can be far off, and in four salts with nearly degenerate d orbitals Fe's Mössbauer splittings were mostly 1.6 to 3 times too large."}, "notes": ["The gradients are for atoms at rest. Vzz is the tensor's principal value of largest size. A coupling is the size of eQVzz/h, for the isotope's tabulated quadrupole moment Q (Stone, IAEA, INDC(NDS)-0833, 2021). A site's number counts its element's sites in the structure's order.", "Spin–orbit coupling is left out, which can move the gradients at and beside Pu. In our tests it moved some heavy elements' by next to nothing, and Bi's in Bi₂Se₃ by over half.", "The gradients are those of the magnetic state, whose order, uneven filling of the orbitals or slight distortion can give a site a gradient or an asymmetry that the structure's symmetry forbids. Where it makes a site's atoms differ, the largest is given. An NQR line leaves out the hyperfine field of that order, which would split it.", "The remaining notes are on the crystal's structure and ground state.", "With spin–orbit coupling a gap in r²SCAN+U is usually too narrow, so it needn't be nearer the real one than the gap without.", "r²SCAN+U can choose the wrong magnetic order, or give one to a crystal that really has none.", "With a U, an order of the f orbitals can distort a crystal far more than it really does."], "caution": "Some of these results are doubtful; see the notes after them.", "values": {"sites": {"Rb": {"Vzz_1e21_V_per_m2": -0.48, "asymmetry": 0.54, "isotope": "87Rb", "quadrupole_coupling_size_MHz": 1.55, "highest_NQR_line_MHz": 0.812}, "Ga": {"Vzz_1e21_V_per_m2": -6.25, "asymmetry": 0.05, "Vzz_axis": "towards a neighbouring O", "isotope": "69Ga", "quadrupole_coupling_size_MHz": 25.9, "highest_NQR_line_MHz": 12.9}, "Pu1": {"Vzz_1e21_V_per_m2": null}, "Pu2": {"Vzz_1e21_V_per_m2": null}, "O1": {"Vzz_1e21_V_per_m2": 7.72, "asymmetry": 0.31, "isotope": "17O", "quadrupole_coupling_size_MHz": 4.78, "highest_NQR_line_MHz": 1.41}, "O2": {"Vzz_1e21_V_per_m2": 3.94, "asymmetry": 0.98, "isotope": "17O", "quadrupole_coupling_size_MHz": 2.44, "highest_NQR_line_MHz": 0.647}, "O3": {"Vzz_1e21_V_per_m2": 6.65, "asymmetry": 0.31, "isotope": "17O", "quadrupole_coupling_size_MHz": 4.12, "highest_NQR_line_MHz": 1.21}, "O4": {"Vzz_1e21_V_per_m2": 5.38, "asymmetry": 0.4, "isotope": "17O", "quadrupole_coupling_size_MHz": 3.33, "highest_NQR_line_MHz": 0.97}}}, "structure": {"cell": {"a": 12.317, "b": 7.81, "c": 7.359, "beta": 120.51}, "sites": [["Rb", "4i", 0.3561, 0, 0.6027], ["Ga", "2a", 0, 0, 0], ["Pu", "2c", 0, 0, 0.5], ["Pu", "4e", 0.25, 0.25, 0], ["O", "4i", 0.0567, 0, 0.294], ["O", "4i", 0.3235, 0, 0.0708], ["O", "8j", 0.1256, 0.1842, 0.0617], ["O", "8j", 0.128, 0.1823, 0.6636]], "relaxed_in": "r²SCAN+U (U = 1 eV on Pu)", "starting_structure": "a calculated one from the Alexandria database"}, "ground_state": {"method": "r²SCAN+U", "program": "dft", "energy_above_hull_meV_per_atom": 117, "magnetic_order": "ferrimagnetic", "kind_of_order_is_decided_in_this_method": false}, "notes_on_the_results": {"notes": ["In 10²¹ V/m², Vzz comes out as −11.5 (asymmetry 0.90) at Pu1 and +60.1 (asymmetry 0.17) at Pu2. That isn't given as a value, since the f shell may be partly filled, and this calculation can't be relied on for which of its orbitals are filled.", "By Löwdin's projections, Ga's p orbital along the axis of Vzz holds 0.43 electrons, and the two across it 0.42 each on average. These counts move charge from anions to cations, so they compare only between sites with like neighbours, and to about 0.03 electron. In our tests an imbalance of under 0.2 electron followed the gradient poorly.", "Where the asymmetry is near 1, Vzz's sign and axis say little.", "The remaining notes are on the crystal's structure and ground state.", "The crystal's relaxation began in space group R-3m with 18 atoms in the primitive cell, and didn't keep that symmetry.", "The ground state's moments on plutonium are the spins alone, without the orbital moments that spin–orbit coupling brings. The real moments on plutonium, and their order, may be quite different, or they may vanish.", "The magnetic order is undecided, since the lowest states are too close to rank with confidence.", "The electrons with a U may settle in several states, and this is the lowest that a search found in this cell."]}, "run_times": {"this_property": ["r²SCAN+U single point with electric field gradients (18 atoms, 144 k-points, spin-polarised): 37 s on 16 vCPUs (Intel Xeon).", "r²SCAN+U single point (18 atoms, 144 k-points, spin-polarised): 66 s on 16 vCPUs (Intel Xeon).", "Together these used 27 vCPU-minutes."]}}